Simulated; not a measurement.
{"formula": "Li4MnOF5", "space_group": "C2/m", "property": "magnetic ground state among collinear orders", "method": {"name": "r²SCAN+U (U = 1.7 eV on Mn)", "program": "dft", "known_error": "On oxides and halides with a U in our tests, it told rightly whether a magnet has a net moment or is an antiferromagnet in 158 of 184, missed measured ordered moments by 0.3 μB on average, and gave an order to 10 of 11 that really have none. Its competing phases and elements may have used any of our builds. Put on one zero, their energies agreed within 0.13 meV per atom in nine of ten, but about one magnetic run in fifty ended in another state."}, "notes": ["The moments are spins alone, and a site's is that within a sphere whose radius is about 0.4 of its atom's shortest bond.", "A label such as F3 counts that element's sites, in the structure's order.", "In our tests on five chlorides and bromides, the gap in r²SCAN with a U was up to 1.5 eV too narrow. We have tested no fluoride, whose gap may be several eV too narrow."], "caution": "Some of these results are doubtful; see the notes after them.", "structure": {"cell": {"a": 9.737, "b": 3.716, "c": 6.208, "beta": 111.38}, "sites": [["Li", "4i", 0.3451, 0, 0.1998], ["Li", "4i", 0.3533, 0, 0.6229], ["Mn", "2a", 0, 0, 0], ["O", "2b", 0, 0.5, 0], ["F", "2d", 0, 0.5, 0.5], ["F", "4i", 0.1519, 0, 0.8721], ["F", "4i", 0.1883, 0, 0.3274]], "relaxed_in": "r²SCAN+U (U = 1.7 eV on Mn)", "starting_structure": "a calculated one from the Materials Project"}, "values": {"magnetic_order": "antiferromagnetic", "kind_of_order_is_decided_in_this_method": true, "net_moment_μB_per_formula_unit": 0.0, "site_moments_μB": {"Mn": [3.24, -3.24], "F3": [0.04, -0.04]}, "list_of_orders": [{"order": "the ground state's order (spins opposed in all of the Mn–Mn pairs at 3.76 Å, half at 5.18 Å and all at 6.15 Å)", "energy_meV_per_magnetic_atom": -60}, {"order": "spins opposed in all of the Mn–Mn pairs at 3.76 Å, half at 5.18 Å and none at 6.15 Å", "energy_meV_per_magnetic_atom": -60}, {"order": "spins opposed in none of the Mn–Mn pairs at 3.76 Å, none at 5.18 Å and all at 6.15 Å", "energy_meV_per_magnetic_atom": 0.0}, {"order": "parallel spins", "energy_meV_per_magnetic_atom": 0}]}, "ground_state": {"method": "r²SCAN+U", "program": "dft", "energy_above_hull_meV_per_atom": 74}, "notes_on_the_results": {"notes": ["By their coarse meshes of k-points, the list's energies can be several meV off.", "Spins are opposed in all of the Mn–Mn pairs at 3.72 Å and in half at 5.21 Å. The spins form alternating (1 1 −1) layers, 3.2 Å apart. The pairs that O bridges at over 140° are Mn–O–Mn at 3.72 Å (180°), all opposed.", "This is the lowest state found from six collinear starts. The list's distances and energies, per Mn, are from rougher runs with fewer k-points, on the structure relaxed from parallel spins. With the two compared states relaxed and with the full k-points, this state lies 67 meV per Mn below parallel spins. The list leaves out further states, from +0.1 up.", "The electrons with a U may settle in several states, and this is the lowest that a search found in this cell."]}}